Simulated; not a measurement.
{"formula": "Ba2Cu2AsP", "space_group": "P-6m2", "property": "optical response and colour of a metal", "method": {"name": "r²SCAN", "program": "dft", "known_error": "In our tests on 21 metals, its reflectance near 633 nm missed the measured one by 4 percentage points in the median, but by 19 to 28 in copper, TiN and AuAl₂, and in an earlier test by 38 in VN."}, "notes": ["The spectrum is that of independent particles, without local fields or spin–orbit coupling. The free electrons' damping isn't calculated, but taken as 0.1 eV. The transitions between bands are smeared by 0.1 eV, and their lifetimes, which would smooth peaks and dips, are left out.", "A reflectance is a flat surface's at normal incidence, and the colour is that of its mirror reflection in daylight. They and ε are means over polarisations. The film is free-standing and has that mean ε, and the sunlight is AM1.5G. The sphere is far smaller than the wavelength, and a value for a range is a mean over photon energy.", "r²SCAN puts the filled d bands of Cu too high, so any transitions from them begin too low, in a true metal by some tenths of an eV."], "caution": "Some of these results are doubtful; see the notes after them.", "values": {"unscreened_plasma_energy_of_free_electrons_eV": null, "polarisation_of_plasmon_and_onset": "none, as they are those of the mean ε", "lowest_plasmon_eV": null, "interband_onset_eV": null, "reflectance_percent": {"450 nm": 38, "550 nm": 42, "633 nm": 43, "650 nm": 42}, "permittivity_at_633_nm": {"ε1": 13, "ε2": 13}, "interband_ε2": {"0.5 eV": 0.88, "0.75 eV": 0.06, "1 eV": 0.83, "1.25 eV": 2.2, "1.5 eV": 3.5, "2 eV": 13, "3 eV": 8.8, "5 eV": 6.8}, "colour_CIELAB": {"L*": 71, "a*": -1, "b*": 5, "C*": 5}, "sunlight_absorbed_by_an_opaque_piece_percent": 64, "daylight_through_a_10_nm_film_percent": 33, "width_of_hyperbolic_range_eV": 0.0, "absorption_of_a_small_sphere_in_water_um2_per_um3": {"400 to 700 nm": 13, "700 to 1350 nm": 1.2}, "mean_interband_ε2_from_800_to_2500_nm": 1.3}, "structure": {"cell": {"a": 4.264, "c": 9.234}, "sites": [["Ba", "2g", 0, 0, 0.246], ["Cu", "1c", "1/3", "2/3", 0], ["Cu", "1f", "2/3", "1/3", 0.5], ["As", "1d", "1/3", "2/3", 0.5], ["P", "1e", "2/3", "1/3", 0]], "relaxed_in": "r²SCAN", "starting_structure": "a calculated one from the Open Quantum Materials Database"}, "ground_state": {"method": "r²SCAN", "program": "dft", "energy_above_hull_meV_per_atom": 6, "magnetic_order": "none"}, "notes_on_the_results": {"notes": ["In this method it is a semimetal, whose few free carriers depend on how the Fermi level is smeared. Their plasma energy comes out about 1.2 eV (1.4 across c and 0.8 along c), which is too rough to count as a value, and the plasmon gets none either.", "Up to 8 eV, the mean ε₂ of the transitions between bands has local peaks of 14 at 2.1 eV, 9.8 at 4.0 eV and 7.8 at 5.4 eV. It is already over 1 at 0.3 eV, the lowest energy that is looked at, so no onset is given. But it falls under 1 higher up. Counting only energies below 5 eV, it stays there longest from 0.49 eV, and that stretch ends at 1.03 eV.", "At 633 nm, by axis, ε is 13 + 18i across c and 13 + 4.1i along c. Depending on the polarisation, it reflects 47% across c and 34% along c, a contrast of 13 points.", "The absorption of a small sphere of it in water has no strong, clear peak between 0.5 and 5 eV, but rises to 43 μm² per μm³ by 5 eV. The sphere's plasmon needs ε₁ near −3.5 and a small ε₂.", "From 6.53 eV to 7.35 eV, ε₁ is negative for one polarisation and positive for another, and that is the widest of several such stretches. But to count as hyperbolic it has to be larger in size than ε₂ in both, and no such range is 0.05 eV wide. Within that stretch it comes nearest at 6.66 eV, where ε is −0.83 + 4.7i across c and 0.70 + 4.1i along c."]}, "run_times": {"this_property": ["r²SCAN single point with independent-particle optics (6 atoms, 500 k-points, 91 bands, k·p interpolation between the k-points): 56 s on 4 vCPUs (AMD EPYC)."]}}